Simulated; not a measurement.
{"material": "Cr₃Si on InGaAs₂(001)", "family": "semiconductors under one contact", "design": {"semiconductor": "InGaAs2", "face": "(001)", "contact": "Cr3Si"}, "name": "Cr₃Si on InGaAs₂(001)", "semiconductor": "InGaAs2", "semiconductor_face": "(001)", "contact": "Cr3Si", "contact_structure": "A15", "contact_space_group": "Pm-3n", "spin": "none, so any magnetic order is left out", "terminating_element": null, "segregated_element": null, "method": "Periodic cells of alternating semiconductor and contact, each with two interfaces and its own orientation of the contact, which takes the strain. The learned potential PET-MAD chose each cell's endings and arrangement. Our DFT code then relaxed all but the semiconductor's middle in r²SCAN (PAW, 480 eV). A barrier joins r²SCAN's Fermi level to the bulk's HSE06 band edges through the electrostatic potential in that middle, with spin–orbit coupling in the valence edge. It and the interface energy are means of the cell's two interfaces. The interface energy is against the bulk semiconductor and the strained contact, whose strain energy is the learned potential's, at the chemical potentials given, which are in the middle of any range that is left free, and against the pure element for any added atoms. That with no reservoir has each cell at the potentials that favour it least, of those that the two crystals allow with the difference between the two mixed elements held as given. A relaxation has settled once its forces are under 0.12 eV/Å and the next step promises under 0.03 eV, or once they are under 0.35 eV/Å and two steps have gained under 0.03 eV.", "check_against_measurements": {"summary": "The calculated electron barriers were compared with 84 published values, for cleanly laid metals and a few silicides on 16 semiconductors, and their difference between two semiconductors under one contact was 0.42 eV off (root mean square), or 0.38 eV without two partly finished cases. Diamond, SiC, GaN and ZnO were then set aside, as their barriers had been 0.6 to 1.2 eV off in separate checks of changing the contact, and on the other eleven it was 0.30 eV off, against 0.58 eV for predicting none, with barriers that were 0.16 eV too low on average, and nearly 0.4 eV on ZnS, ZnTe and CdTe. The difference between two contacts on one III–V crystal was worse than predicting none, and so was that between two nitrides or other such compounds on Si or Ge. On Ge, counting a later comparison, six of the seven contacts that were calculated under 0.35 eV measure 0.49 to 0.60. The ordered alloys, InAs, GaSb, AlSb, AlP, BP, BAs, BeTe, CdSe, the polar faces of CdS, compound contacts on any of these but Si and Ge, hole barriers, interface energies and the effect of changing the face are unchecked.", "properties": {"electron barrier": {"bar": "missed, with an error in a change of 0.42 eV, against a bar of 0.40 and 1.50 for predicting no change, once two partly finished cases are counted", "least_change_taken_as_resolved": "0.45 eV"}}, "failed": {"a barrier's change between two contacts on one III–V crystal": "an error in a change of 0.22 eV, against a bar of 0.40 and 0.17 for predicting no change", "a barrier's change between two nitrides or other such compounds on Si or Ge": "an error in a change of 0.36 eV, against a bar of 0.40 and 0.26 for predicting no change"}}, "notes": ["with one cell, the barrier is that of the arrangement found, and another search could give a different one", "arsenic's chemical potential is against its layers as r²SCAN relaxed them, which lie much further apart than in grey arsenic", "every interface is clean and at 0 K; the search lets the outer 3 to 4 Å of each crystal mix, which for a reactive metal can take up most or all of the contact, as that may be only 11 Å thick", "the search is short and can miss the lowest arrangement, and the barriers have no image lowering or band bending", "the k-mesh is shifted to leave out the zone's centre, so states at a band's very edge aren't sampled; a negative barrier means that the Fermi level lies in the band, and its size is rough", "VASP supplied the band edges' small steps from the k-mesh to the true extrema, and the spin–orbit shift", "the two mixed elements' chemical potentials differ as the energies of formation of InAs and GaAs do, or as nearly as the contact allows", "InGaAs₂ is an ordered crystal, which stands for the alloy with equal parts"], "caution": "Some of these results are doubtful; see the notes after them.", "electron_barrier_eV": -0.04, "hole_barrier_eV": 0.56, "hse06_band_gap_eV": 0.52, "interface_energy_J_per_m2": 1.95, "interface_energy_with_no_reservoir_J_per_m2": 2.19, "values_are": "means over the cells", "cells_without_a_result": 0, "barrier_standard_error_eV": 0.18, "barrier_standard_error_is": "from the difference between a cell's two interfaces", "chemical_potentials_against_the_elements_eV": {"In": -0.36, "Ga": -0.49, "As": -0.36, "Cr": -0.23, "Si": -0.7}, "cells": [{"contact_face": "(100)", "contact_strains_percent": [3.7, 3.7], "area_angstrom2": 86.3, "formula": "As46Cr86Ga20In20Si28", "electron_barrier_eV": -0.04, "hole_barrier_eV": 0.56, "interface_energy_J_per_m2": 1.95, "rough_electron_barriers_at_the_semiconductors_upper_and_lower_faces_from_the_field_in_its_middle_eV": [-0.22, 0.14], "k_mesh": [4, 4, 1], "largest_force_eV_per_angstrom": 0.076, "relaxation_settled": true, "thickest_mixed_layer_angstrom": 0.0, "contact_atoms": 114, "contact_atoms_over_3.6_angstrom_from_the_semiconductors": 82, "structure_from_the_learned_potential": {"lattice_angstrom": [[4.154, 8.308, 0.0], [-8.308, 4.154, 0.0], [-0.178, -2.877, 40.747]], "species": ["Cr", "Cr", "Cr", "Cr", "Cr", "Cr", "Cr", "Cr", "Cr", "Cr", "Cr", "Cr", "Si", "Si", "Cr", "Cr", "Cr", "Si", "Cr", "Si", "Cr", "Cr", "Cr", "Cr", "As", "As", "As", "As", "As", "As", "In", "In", "In", "In", "In", "As", "As", "As", "As", "As", "Ga", "Ga", "Ga", "Ga", "Ga", "As", "As", "As", "As", "As", "In", "In", "In", "In", "In", "As", "As", "As", "As", "As", "Ga", "Ga", "Ga", "Ga", "Ga", "As", "As", "As", "As", "As", "In", "In", "In", "In", "In", "As", "As", "As", "As", "As", "Ga", "Ga", "Ga", "Ga", "Ga", "As", "As", "As", "As", "As", "In", "In", "In", "In", "In", "As", "As", "As", "As", "As", "Ga", "Ga", "Ga", "Ga", "Ga", "As", "As", "As", "As", "As", "Cr", "Cr", "Cr", "Si", "Cr", "Cr", "Cr", "Cr", "Cr", "Si", "Cr", "Si", "Si", "Cr", "Cr", "Cr", "Cr", "Cr", "Si", "Si", "Cr", "Si", "Cr", "Cr", "Cr", "Cr", "Si", "Cr", "Cr", "Cr", "Cr", "Cr", "Cr", "Cr", "Si", "Si", "Si", "Si", "Cr", "Cr", "Cr", "Cr", "Cr", "Cr", "Cr", "Cr", "Cr", "Cr", "Cr", "Cr", "Cr", "Cr", "Cr", "Cr", "Si", "Si", "Si", "Si", "Cr", "Cr", "Cr", "Cr", "Cr", "Cr", "Cr", "Cr", "Si", "Si", "Si", "Si", "Cr", "Cr", "Cr", "Cr", "Cr", "Cr", "Cr", "Cr", "Cr", "Cr", "Cr", "Cr", "Cr", "Cr", "Cr", "Cr", "Si", "Si", "Si", "Si"], "cartesian_positions_angstrom": [[-5.521, 6.781, -16.416], [-3.44, 10.942, -16.403], [-1.346, 4.768, -16.425], [0.735, 8.92, -16.409], [-2.895, 6.805, -15.216], [-0.849, 0.61, -15.195], [1.242, 4.759, -15.183], [-4.986, 2.667, -15.173], [-0.946, 3.269, -14.336], [-2.807, 4.198, -14.299], [-0.709, 8.344, -14.288], [1.159, 7.411, -14.263], [-5.04, 7.715, -14.246], [-7.133, 3.618, -14.216], [-2.961, 9.412, -14.191], [-7.055, 6.234, -14.185], [-4.911, 10.389, -14.173], [-0.835, 5.816, -14.152], [-5.099, 5.233, -14.13], [-2.899, 1.656, -14.135], [1.307, 4.82, -13.162], [-5.0, 2.757, -13.063], [-2.892, 6.857, -13.058], [-0.786, 0.752, -12.976], [-4.409, 8.77, -12.223], [-0.006, 3.036, -12.169], [2.152, 7.113, -12.127], [-3.627, 4.651, -12.119], [-1.505, 8.785, -12.113], [-6.651, 4.775, -12.042], [-2.028, 1.636, -10.604], [-2.125, 6.368, -10.409], [-2.026, 10.743, -10.283], [2.053, 5.492, -9.982], [-6.333, 6.708, -9.963], [-4.032, 2.113, -8.791], [-0.109, 6.2, -8.685], [-4.106, 10.421, -8.66], [-4.102, 6.286, -8.638], [-0.182, 2.031, -8.602], [-4.106, 4.168, -7.334], [-4.082, 8.335, -7.255], [0.001, 0.011, -7.242], [-0.093, 4.122, -7.266], [0.005, 8.342, -7.364], [-6.195, 4.144, -5.942], [2.068, 4.167, -5.954], [2.056, 8.295, -5.93], [-2.112, 4.158, -5.884], [-2.024, 8.318, -5.916], [-2.077, 10.385, -4.323], [-6.231, 6.231, -4.323], [2.077, 6.231, -4.323], [-2.077, 2.077, -4.323], [-2.077, 6.231, -4.323], [-4.154, 2.077, -2.726], [-4.154, 6.231, -2.726], [-4.154, 10.385, -2.726], [0.0, 2.077, -2.726], [0.0, 6.231, -2.726], [-4.154, 4.154, -1.363], [-4.154, 8.308, -1.363], [0.0, 0.0, -1.363], [0.0, 4.154, -1.363], [0.0, 8.308, -1.363], [-6.231, 4.154, 0.0], [2.077, 4.154, 0.0], [2.077, 8.308, 0.0], [-2.077, 4.154, 0.0], [-2.077, 8.308, 0.0], [-2.077, 10.385, 1.597], [-6.231, 6.231, 1.597], [2.077, 6.231, 1.597], [-2.077, 2.077, 1.597], [-2.077, 6.231, 1.597], [-4.154, 2.077, 3.195], [-4.154, 6.231, 3.195], [-4.154, 10.385, 3.195], [0.0, 2.077, 3.195], [0.0, 6.231, 3.195], [-4.154, 4.154, 4.557], [-4.154, 8.308, 4.557], [0.0, 0.0, 4.557], [0.0, 4.154, 4.557], [0.0, 8.308, 4.557], [-6.272, 4.249, 5.966], [2.074, 4.191, 5.965], [2.113, 8.201, 5.943], [-2.059, 4.08, 5.892], [-2.093, 8.384, 5.917], [-2.021, 6.222, 7.332], [-1.881, 1.98, 7.465], [-2.294, 10.481, 7.527], [-6.42, 6.331, 7.627], [2.221, 6.195, 7.686], [0.017, 10.272, 8.767], [-4.108, 6.171, 8.901], [-0.071, 6.036, 9.036], [-4.106, 10.284, 9.448], [-0.086, 2.152, 9.443], [-4.027, 4.011, 9.98], [-0.115, 8.218, 9.997], [-4.138, 12.416, 10.721], [-0.278, 4.324, 10.901], [-3.805, 7.222, 11.075], [-6.113, 8.201, 11.282], [1.769, 8.185, 11.515], [-5.882, 3.894, 11.524], [-2.658, 4.655, 11.953], [-1.444, 8.417, 12.069], [-5.252, 10.272, 12.35], [-7.172, 6.04, 12.368], [-3.067, 6.664, 13.347], [-0.972, 2.818, 13.399], [0.986, 4.472, 13.403], [3.184, 8.653, 13.412], [-5.052, 7.57, 13.416], [-3.163, 11.759, 13.424], [-1.093, 10.63, 13.432], [-3.243, 9.273, 13.436], [-0.875, 5.379, 13.478], [-5.087, 5.06, 13.467], [1.004, 6.999, 13.476], [1.063, 9.623, 13.483], [-3.073, 3.862, 14.248], [-7.198, 6.015, 14.38], [-0.993, 8.073, 14.419], [-5.238, 10.228, 14.408], [-2.077, 6.004, 15.531], [-6.204, 8.104, 15.56], [-5.688, 3.939, 15.565], [0.005, 10.187, 15.579], [1.578, 8.113, 15.586], [-2.571, 10.197, 15.583], [-0.501, 3.943, 15.582], [-1.549, 1.85, 15.586], [-4.132, 12.265, 15.596], [-3.612, 8.108, 15.6], [-4.623, 6.061, 15.611], [0.528, 5.99, 15.64], [-3.085, 3.936, 16.619], [-1.017, 8.082, 16.642], [-7.229, 6.021, 16.756], [-5.174, 10.174, 16.758], [-3.072, 9.133, 17.779], [1.051, 7.076, 17.787], [-5.141, 4.964, 17.768], [-1.029, 2.913, 17.77], [3.129, 8.625, 17.782], [-1.024, 10.695, 17.772], [1.058, 4.467, 17.776], [-3.089, 6.546, 17.763], [-3.076, 11.728, 17.778], [1.071, 9.651, 17.769], [-5.152, 7.572, 17.768], [-1.006, 5.498, 17.762], [-5.168, 10.173, 18.823], [-1.015, 8.095, 18.864], [-7.239, 6.018, 18.803], [-3.088, 3.939, 18.84], [-2.56, 10.188, 19.969], [1.594, 8.116, 19.968], [-4.632, 6.033, 19.963], [-0.485, 3.962, 19.96], [-4.123, 12.254, 19.972], [0.027, 10.175, 19.968], [-6.202, 8.093, 19.971], [-2.05, 6.018, 19.965], [-5.687, 3.924, 19.967], [-1.542, 1.849, 19.961], [-3.613, 8.08, 19.971], [0.537, 6.0, 19.966], [-5.166, 10.169, 21.111], [-1.016, 8.094, 21.089], [-7.239, 6.016, 21.131], [-3.091, 3.94, 21.085], [-3.086, 9.137, 22.164], [1.063, 7.059, 22.146], [-5.152, 4.981, 22.16], [-1.017, 2.911, 22.14], [3.131, 8.618, 22.164], [-1.021, 10.694, 22.173], [1.061, 4.469, 22.17], [-3.095, 6.542, 22.171], [-3.081, 11.722, 22.169], [1.072, 9.652, 22.169], [-5.155, 7.575, 22.175], [-1.003, 5.497, 22.167], [-5.167, 10.17, 23.24], [-1.015, 8.095, 23.234], [-7.238, 6.019, 23.193], [-3.09, 3.937, 23.233], [-2.578, 10.161, 24.372], [1.575, 8.082, 24.327], [-4.645, 6.007, 24.375], [-0.496, 3.934, 24.33], [-4.116, 12.25, 24.368], [0.007, 10.174, 24.386], [-6.196, 8.095, 24.392], [-2.051, 6.021, 24.376]]}, "structure_relaxed_in_r2scan": {"lattice_angstrom": [[4.154, 8.308, 0.0], [-8.308, 4.154, 0.0], [-0.13, -2.822, 40.727]], "species": ["Cr", "Cr", "Cr", "Cr", "Cr", "Cr", "Cr", "Cr", "Cr", "Cr", "Cr", "Cr", "Si", "Si", "Cr", "Cr", "Cr", "Si", "Cr", "Si", "Cr", "Cr", "Cr", "Cr", "As", "As", "As", "As", "As", "As", "In", "In", "In", "In", "In", "As", "As", "As", "As", "As", "Ga", "Ga", "Ga", "Ga", "Ga", "As", "As", "As", "As", "As", "In", "In", "In", "In", "In", "As", "As", "As", "As", "As", "Ga", "Ga", "Ga", "Ga", "Ga", "As", "As", "As", "As", "As", "In", "In", "In", "In", "In", "As", "As", "As", "As", "As", "Ga", "Ga", "Ga", "Ga", "Ga", "As", "As", "As", "As", "As", "In", "In", "In", "In", "In", "As", "As", "As", "As", "As", "Ga", "Ga", "Ga", "Ga", "Ga", "As", "As", "As", "As", "As", "Cr", "Cr", "Cr", "Si", "Cr", "Cr", "Cr", "Cr", "Cr", "Si", "Cr", "Si", "Si", "Cr", "Cr", "Cr", "Cr", "Cr", "Si", "Si", "Cr", "Si", "Cr", "Cr", "Cr", "Cr", "Si", "Cr", "Cr", "Cr", "Cr", "Cr", "Cr", "Cr", "Si", "Si", "Si", "Si", "Cr", "Cr", "Cr", "Cr", "Cr", "Cr", "Cr", "Cr", "Cr", "Cr", "Cr", "Cr", "Cr", "Cr", "Cr", "Cr", "Si", "Si", "Si", "Si", "Cr", "Cr", "Cr", "Cr", "Cr", "Cr", "Cr", "Cr", "Si", "Si", "Si", "Si", "Cr", "Cr", "Cr", "Cr", "Cr", "Cr", "Cr", "Cr", "Cr", "Cr", "Cr", "Cr", "Cr", "Cr", "Cr", "Cr", "Si", "Si", "Si", "Si"], "cartesian_positions_angstrom": [[-5.581, 6.752, -16.378], [-3.495, 10.903, -16.378], [-1.396, 4.739, -16.417], [0.69, 8.886, -16.403], [-2.956, 6.752, -15.206], [-0.906, 0.564, -15.181], [1.198, 4.713, -15.178], [-5.022, 2.626, -15.194], [-1.006, 3.241, -14.326], [-2.865, 4.149, -14.298], [-0.755, 8.315, -14.282], [1.102, 7.387, -14.263], [-5.079, 7.69, -14.171], [-7.172, 3.591, -14.173], [-2.994, 9.39, -14.176], [-7.096, 6.219, -14.176], [-4.953, 10.377, -14.161], [-0.885, 5.776, -14.1], [-5.148, 5.201, -14.117], [-2.951, 1.619, -14.112], [1.296, 4.749, -13.137], [-5.131, 2.719, -12.99], [-2.992, 6.817, -13.027], [-0.823, 0.666, -12.96], [-4.44, 8.793, -12.161], [-0.108, 2.992, -12.169], [2.079, 7.073, -12.121], [-3.662, 4.594, -12.113], [-1.505, 8.705, -12.098], [-6.687, 4.794, -11.998], [-1.998, 1.568, -10.526], [-2.104, 6.324, -10.43], [-2.064, 10.709, -10.304], [2.021, 5.454, -9.934], [-6.292, 6.733, -9.967], [-4.056, 2.097, -8.795], [-0.128, 6.23, -8.655], [-4.117, 10.418, -8.645], [-4.074, 6.256, -8.627], [-0.142, 2.027, -8.58], [-4.107, 4.142, -7.331], [-4.078, 8.321, -7.261], [0.005, 0.001, -7.228], [-0.099, 4.136, -7.265], [-0.01, 8.36, -7.343], [-6.192, 4.145, -5.933], [2.068, 4.165, -5.957], [2.051, 8.298, -5.923], [-2.115, 4.153, -5.876], [-2.033, 8.316, -5.899], [-2.077, 10.385, -4.323], [-6.231, 6.231, -4.323], [2.077, 6.231, -4.323], [-2.077, 2.077, -4.323], [-2.077, 6.231, -4.323], [-4.154, 2.077, -2.726], [-4.154, 6.231, -2.726], [-4.154, 10.385, -2.726], [0.0, 2.077, -2.726], [0.0, 6.231, -2.726], [-4.154, 4.154, -1.363], [-4.154, 8.308, -1.363], [0.0, 0.0, -1.363], [0.0, 4.154, -1.363], [0.0, 8.308, -1.363], [-6.231, 4.154, 0.0], [2.077, 4.154, 0.0], [2.077, 8.308, 0.0], [-2.077, 4.154, 0.0], [-2.077, 8.308, 0.0], [-2.077, 10.385, 1.597], [-6.231, 6.231, 1.597], [2.077, 6.231, 1.597], [-2.077, 2.077, 1.597], [-2.077, 6.231, 1.597], [-4.154, 2.077, 3.195], [-4.154, 6.231, 3.195], [-4.154, 10.385, 3.195], [0.0, 2.077, 3.195], [0.0, 6.231, 3.195], [-4.154, 4.154, 4.557], [-4.154, 8.308, 4.557], [0.0, 0.0, 4.557], [0.0, 4.154, 4.557], [0.0, 8.308, 4.557], [-6.268, 4.241, 5.956], [2.074, 4.175, 5.956], [2.109, 8.21, 5.935], [-2.062, 4.085, 5.879], [-2.088, 8.387, 5.901], [-2.046, 6.225, 7.327], [-1.883, 1.991, 7.466], [-2.279, 10.473, 7.528], [-6.424, 6.314, 7.636], [2.223, 6.189, 7.667], [0.026, 10.336, 8.771], [-4.113, 6.258, 8.918], [-0.062, 6.065, 9.004], [-4.107, 10.247, 9.439], [-0.097, 2.175, 9.445], [-4.003, 4.099, 9.971], [-0.122, 8.253, 9.96], [-4.13, 12.397, 10.701], [-0.3, 4.409, 10.917], [-3.736, 7.453, 11.046], [-6.152, 8.171, 11.288], [1.775, 8.233, 11.487], [-5.901, 3.862, 11.485], [-2.653, 4.656, 11.959], [-1.426, 8.474, 12.017], [-5.234, 10.278, 12.322], [-7.202, 6.024, 12.347], [-3.097, 6.692, 13.315], [-0.993, 2.842, 13.399], [0.966, 4.491, 13.389], [3.225, 8.681, 13.374], [-5.05, 7.573, 13.401], [-3.185, 11.745, 13.419], [-1.066, 10.592, 13.388], [-3.24, 9.256, 13.447], [-0.86, 5.443, 13.45], [-5.114, 5.051, 13.424], [1.03, 7.004, 13.429], [1.057, 9.65, 13.473], [-3.081, 3.924, 14.266], [-7.199, 6.04, 14.391], [-0.998, 8.037, 14.385], [-5.252, 10.217, 14.419], [-2.089, 6.008, 15.516], [-6.218, 8.115, 15.55], [-5.715, 3.966, 15.552], [-0.014, 10.196, 15.548], [1.581, 8.115, 15.563], [-2.603, 10.223, 15.583], [-0.495, 3.953, 15.578], [-1.546, 1.856, 15.572], [-4.156, 12.275, 15.592], [-3.629, 8.123, 15.596], [-4.652, 6.065, 15.591], [0.533, 6.008, 15.627], [-3.104, 3.947, 16.585], [-1.023, 8.094, 16.594], [-7.239, 6.032, 16.704], [-5.18, 10.183, 16.701], [-3.084, 9.138, 17.772], [1.045, 7.086, 17.773], [-5.154, 4.97, 17.76], [-1.042, 2.92, 17.757], [3.127, 8.632, 17.78], [-1.034, 10.699, 17.75], [1.063, 4.471, 17.767], [-3.088, 6.551, 17.754], [-3.094, 11.741, 17.777], [1.054, 9.66, 17.746], [-5.173, 7.581, 17.762], [-1.022, 5.51, 17.751], [-5.173, 10.184, 18.842], [-1.027, 8.107, 18.856], [-7.254, 6.027, 18.824], [-3.098, 3.948, 18.831], [-2.576, 10.195, 19.959], [1.582, 8.122, 19.958], [-4.652, 6.038, 19.955], [-0.492, 3.965, 19.949], [-4.138, 12.259, 19.968], [0.019, 10.187, 19.952], [-6.213, 8.103, 19.967], [-2.061, 6.022, 19.955], [-5.705, 3.943, 19.963], [-1.542, 1.859, 19.952], [-3.625, 8.091, 19.96], [0.53, 6.012, 19.952], [-5.17, 10.18, 21.081], [-1.025, 8.107, 21.054], [-7.25, 6.028, 21.095], [-3.103, 3.954, 21.055], [-3.091, 9.141, 22.158], [1.051, 7.069, 22.128], [-5.166, 4.989, 22.156], [-1.03, 2.923, 22.124], [3.13, 8.629, 22.156], [-1.023, 10.704, 22.158], [1.058, 4.472, 22.164], [-3.101, 6.547, 22.159], [-3.095, 11.735, 22.159], [1.052, 9.665, 22.156], [-5.167, 7.585, 22.166], [-1.016, 5.513, 22.156], [-5.168, 10.174, 23.259], [-1.028, 8.108, 23.27], [-7.245, 6.033, 23.225], [-3.103, 3.952, 23.251], [-2.587, 10.168, 24.369], [1.561, 8.082, 24.31], [-4.661, 6.011, 24.372], [-0.51, 3.926, 24.321], [-4.14, 12.247, 24.362], [0.002, 10.187, 24.38], [-6.203, 8.108, 24.386], [-2.06, 6.024, 24.376]]}}], "notes_on_the_results": {"notes": ["in cell 1 the two interfaces together are rich in the semiconductor's anions, as the search could choose among a face's endings and add atoms; a real contact with fewer to draw on could have another barrier", "at electron barriers under 0.17 eV the Fermi level is inside r²SCAN's own conduction band, whose electrons may hold the barrier up", "the search could add or remove atoms at the chemical potentials given, as if from a reservoir, and the interface energy includes what that gained; had the two crystals been their only source, with pure elements left over or the alloy's proportions shifted, the same cells would give 2.19 J/m², or less if those elements reacted in turn", "along (001) this ordered alloy is a stack of pure planes, and the search tried only three of each face's four endings, so which parent compound's layer meets the contact, and a surplus of up to a plane, may come from that limit or from only a slight preference", "the calculated gap is 0.2 to 0.4 eV narrower than the measured one"]}, "run_times": ["structure search with the learned potential PET-MAD, 2 runs (177 to 200 atoms): 941 to 1,079 s each on 16 vCPUs (AMD EPYC).", "r²SCAN relaxation in our DFT code (200 atoms): 1,071 s on 16 vCPUs (Intel Xeon).", "r²SCAN single point in our DFT code (200 atoms): 918 s on 60 vCPUs (AMD EPYC)."]}